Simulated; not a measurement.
{"formula": "In2P2O7", "space_group": "P2_1/c", "property": "lattice thermal conductivity", "of": {"temperature_K": 600}, "method": {"name": "the phonons' Boltzmann equation by relaxation times, with three-phonon and isotope scattering, and wave-like tunnelling between branches, on forces from r²SCAN", "program": "The DFT code and phono3py 4.13, with our own scripts for the force constants", "known_error": "In our tests near 300 K, some in PBEsol, crystals that were too anharmonic for this method or had imaginary modes came out at 0.3 to 4 times the measured value."}, "notes": ["An element's sites are numbered in the order in which the structure lists them.", "Wavevectors q are in the reciprocal axes of the conventional cell.", "The remaining notes are on the crystal's structure and ground state.", "The gap in r²SCAN is typically 20 to 30% too narrow, by our tests."], "caution": "Some of these results are doubtful; see the notes after them.", "structure": {"cell": {"a": 7.539, "b": 10.484, "c": 8.503, "beta": 106.08}, "sites": [["In", "4e", 0.1678, 0.1802, 0.0634], ["In", "4e", 0.2385, 0.5996, 0.2594], ["P", "4e", 0.1324, 0.5973, 0.8265], ["P", "4e", 0.4378, 0.6372, 0.6902], ["O", "4e", 0.0113, 0.0055, 0.221], ["O", "4e", 0.0743, 0.729, 0.7517], ["O", "4e", 0.1357, 0.5911, 0.0028], ["O", "4e", 0.3144, 0.6069, 0.5213], ["O", "4e", 0.3387, 0.5704, 0.8158], ["O", "4e", 0.3711, 0.0788, 0.77], ["O", "4e", 0.4553, 0.7211, 0.2322]], "relaxed_in": "r²SCAN", "starting_structure": "a measured one from the Crystallography Open Database"}, "values": {"conductivity_W_per_m_K": null}, "ground_state": {"method": "r²SCAN", "program": "dft", "energy_above_hull_meV_per_atom": 40, "magnetic_order": "none"}, "notes_on_the_results": {"notes": ["The conductivity isn't settled, since the fitted force constants give imaginary phonons, among them one of 17i cm⁻¹ at q = (1/12, 0, −1/4) (in the Brillouin zone of P2_1/c), with 54% of its kinetic energy on O (20% on O3 and 11% on O6), 34% on In (23% on In1 and 11% on In2) and 12% on P, so the crystal may be unstable at 0 K in this method, though the error from the fit or the k-points can be as large in a soft mode.", "With the imaginary modes simply left out, phono3py gives 0.71 W/(m K) at 600 K, as a mean over directions, with principal values from 0.63 to 0.83. That is by relaxation times and tunnelling, and without four-phonon scattering. It may be far off, and counts as no value. In our test in DFT, five real crystals with modes of up to 110i cm⁻¹ came out at 0.3 to 1.9 times their measured conductivities.", "Its harmonic spectrum, by frozen waves, leaves it unsettled whether any mode is imaginary. The lowest came out at 12i cm⁻¹ at q = (0, 0, 1/4)."]}, "run_times": {"this_property": ["Drawing of randomly displaced supercells: 7 s on 4 vCPUs (AMD EPYC).", "r²SCAN single point, 74 runs: from 10 s (132 atoms, 1 k-point) to 62 s (220 atoms, 4 k-points) on 16 vCPUs, summing to 30 min.", "r²SCAN DFPT permittivity and Born charges with their ground state (44 atoms, 20 k-points, further k-points of its own for the field's response): 43 s on 16 vCPUs (AMD EPYC).", "phono3py, harmonic phonons, after a fit of force constants to given forces (44 atoms, 125 q-points): 14 min on 16 vCPUs (AMD EPYC).", "phono3py, phonon Boltzmann transport by relaxation times with three-phonon scattering, after a fit of force constants to given forces (44 atoms, 125 q-points): 21 min on 16 vCPUs (AMD EPYC).", "Together these used 18 vCPU-hours."]}}